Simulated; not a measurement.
{"title": "The residual resistivity of W2N (fcc metal with ordered N in half of its octahedral holes) with Cl on sites of N, 12.0 for each 100 of all its sites, which is 36% of its N sites", "composition, at.%": {"W": 66.7, "N": 21.4, "Cl": 12.0}, "the perfect crystal": "W2N (fcc metal with ordered N in half of its octahedral holes), I4_1/amd (141)", "series": ["The residual resistivity of W2N (fcc metal with ordered N in half of its octahedral holes) with Cl on sites of N", "The residual resistivity of W2N (fcc metal with ordered N in half of its octahedral holes) with defects, about 12 for each 100 of all the crystal's sites", "The residual resistivity of nitrides with Cl on sites of N, about 12 for each 100 of all the crystal's sites"], "method": "The Kubo–Greenwood formula, summed by our own script on the levels and velocities of plane-wave PAW DFT in VASP 6.6.1, in r²SCAN, PBEsol and LDA, all on structures that PBEsol relaxed at 520 eV on 2×2×2 k-points. Each method has one self-consistent run on each cell, on 8 other inequivalent k-points, at 400 eV, with a Gaussian smearing of 0.1 eV and the PBE PAW datasets N, Cl and W. The runs have no spin, and no moments were tried. A periodic cell conducts perfectly by itself, so each one's conductivity, as a mean over directions, was summed with an added scattering rate η of 0.1 to 0.5 eV (a Lorentzian's half width), and fitted to 1/(ρ + aη) + cη. The result is the cells' mean ρ, and the extrapolation is our own. The atoms are at rest, so it leaves out phonons, as well as grain boundaries, surfaces, spin–orbit coupling and localisation beyond the cell.", "structures found by": "Three supercells of different shapes each had 128 W and 64 N sites. In each, 23 random N atoms were replaced by Cl. Each cell was shaken and relaxed on the learned potential PET-MAD, and PBEsol then relaxed its atoms and its cell. The disorder is frozen in, and wasn't annealed. We didn't calculate whether the crystal would hold so much, or would hold it in this form, so a real film may instead have other defects, clusters or a second phase.", "our tests": "We compared about 680 of our results with about 3 defects for each 100 sites, in PBEsol, with the dilute limit by another method and program, which they needn't match exactly. In hosts with ample carriers, about 530 defects with no spin gave a median of 0.99 times that limit, with four fifths between 0.78 and 1.22 times, and all between 0.3 and 2.5. Another 70 weak scatterers, whose limit is under 5 µΩ·cm, gave 0.8 to 2.3 times, and 34 that were run with spin 0.2 to 1.9. In semimetals and other hosts with few carriers, 46 gave 0.1 to 3.3 times. That leaves out the cases that we call unresolved and ten whose guests lay in another place, and no larger amount was compared. The functionals share these errors, so their spread is no bound on them.", "lab check": "This method narrowly passed its lab check on crystals. r²SCAN (or PBEsol, for three with moments) was off by a factor of 1.32 on average, where our limit for passing is 1.35, against the measured residual resistivities of 21 crystals with 2 to 26% of vacancies or solutes. It gave 0.6 to 1.3 times the measured value, but 3.5 times for one nitride whose perfect crystal is unstable. It put in the right order all ten pairs that differ only in amount, and whose measured values differ by over 20%. None had interstitials or exchanged atoms, and none was of NiAl, TiN, Ru, Mo, Rh or Ir.", "doubts": ["Some of these results are doubtful; see the notes after them."], "results": {"r²SCAN": {"the residual resistivity, in µΩ·cm": 202, "the same from each cell alone, µΩ·cm": [192, 218, 195], "the same from η of 0.2 to 0.6 eV, µΩ·cm": 198, "states at the Fermi level, per eV and atom": 0.44, "the perfect crystal's states there": 0.56}, "PBEsol": {"the residual resistivity, in µΩ·cm": 187, "the same from each cell alone, µΩ·cm": [177, 203, 181], "the same from η of 0.2 to 0.6 eV, µΩ·cm": 183, "states at the Fermi level, per eV and atom": 0.49, "the perfect crystal's states there": 0.6}, "LDA": {"the residual resistivity, in µΩ·cm": 184, "the same from each cell alone, µΩ·cm": [175, 200, 179], "the same from η of 0.2 to 0.6 eV, µΩ·cm": 181, "states at the Fermi level, per eV and atom": 0.49, "the perfect crystal's states there": 0.6}}, "the methods' range, as % of their mean": 9, "the resistivity over the number of defects for each 100 of all the sites, µΩ·cm": {"r²SCAN": 17, "PBEsol": 16, "LDA": 15}, "each element's rough share of the states at the Fermi level within the atoms' spheres, in r²SCAN, %": {"W": 94, "N": 4, "Cl": 2}, "the relaxed cells, in PBEsol": {"density, g/cm³": 15.4, "the perfect crystal's density, g/cm³": 17.8, "swelling over the perfect crystal with as many sites, % by volume (unsure by 0.5 points or more)": 17.7, "the largest principal strain of any cell against the perfect crystal, at equal volumes, % (unsure by up to 2 points)": 12.3, "rms move of the atoms from their sites, Å": 0.83, "shortest and typical distance from an atom of the first element to the nearest of the second, Å": {"Cl–Cl": [2.6, 2.84], "Cl–N": [2.41, 2.82], "Cl–W": [2.28, 2.38], "N–N": [2.55, 2.8], "N–W": [1.93, 2.03], "W–W": [2.44, 2.6]}}, "the first cell": {"vectors, Å": [[-7.098, -11.89, -4.423], [11.449, -7.088, -3.918], [2.5, -6.533, 11.374]], "atoms, Å": [["N", 1.81, -13.54, -2.2], ["N", 4.6, -19.0, -0.62], ["N", 6.27, -17.13, -4.33], ["N", 6.34, -14.12, -2.25], ["N", 7.15, -20.31, 3.45], ["N", -4.63, -14.33, -0.69], ["N", 6.41, -19.26, -2.79], ["N", -2.27, -11.62, -4.38], ["N", -2.54, -9.39, -2.32], ["N", -2.39, -15.9, 3.43], ["N", -2.2, -13.68, 5.36], ["N", -0.39, -13.8, -0.65], ["N", 1.86, -11.31, -3.95], ["N", 1.63, -9.39, -1.91], ["N", 1.86, -16.05, 3.15], ["N", 2.15, -13.88, 5.15], ["N", 4.94, -11.67, 2.14], ["N", 7.12, -12.19, -4.29], ["N", 6.89, -9.92, -2.91], ["N", 7.27, -16.21, 3.68], ["N", -1.79, -11.65, 3.02], ["N", -0.19, -7.21, 1.9], ["N", -0.02, -13.75, 7.24], ["N", 0.26, -11.64, 9.06], ["N", 2.27, -11.93, 3.52], ["N", 2.98, -9.75, 5.01], ["N", 4.54, -9.4, -0.73], ["N", 5.05, -13.75, 7.2], ["N", 6.48, -8.24, 5.72], ["N", 9.37, -8.21, 1.47], ["N", 8.99, -13.91, 6.95], ["N", 5.07, -20.62, 1.78], ["N", -0.34, -5.12, -0.37], ["N", -0.49, -3.18, 1.67], ["N", -0.29, -9.5, 7.04], ["N", 2.92, -6.58, 2.96], ["N", 2.54, -4.39, 5.71], ["N", -2.35, -13.69, -2.66], ["N", 4.72, -9.79, 7.07], ["N", -2.74, -17.89, 5.42], ["N", -0.33, -16.05, 1.39], ["Cl", 1.39, -17.55, -3.1], ["Cl", 2.77, -20.38, 3.3], ["Cl", 1.67, -18.27, 4.82], ["Cl", 4.11, -15.49, 1.49], ["Cl", 7.45, -18.15, 5.56], ["Cl", 0.52, -11.23, 1.44], ["Cl", 4.32, -13.62, -0.3], ["Cl", 6.72, -13.68, 5.04], ["Cl", 9.82, -13.6, 0.54], ["Cl", 7.92, -11.81, 2.2], ["Cl", -1.54, -9.34, 4.73], ["Cl", -0.73, -9.38, -0.07], ["Cl", 5.59, -6.47, 0.94], ["Cl", 1.79, -4.07, -1.82], ["Cl", 6.59, -10.84, 4.52], ["Cl", 9.82, -10.62, 0.27], ["Cl", 7.43, -5.53, -1.52], ["Cl", 10.63, -10.87, 3.0], ["Cl", 12.56, -12.37, 4.99], ["Cl", 4.41, -4.91, -1.2], ["Cl", -0.06, -18.23, -0.67], ["Cl", 6.58, -24.63, 3.27], ["Cl", 3.19, -18.09, -5.37], ["W", 2.07, -15.57, -1.88], ["W", 4.45, -16.16, -4.38], ["W", 4.34, -17.06, -1.27], ["W", 1.73, -15.98, 1.06], ["W", 0.33, -13.71, -5.64], ["W", 5.04, -20.13, 3.82], ["W", 2.36, -14.1, -4.29], ["W", -0.2, -13.64, -2.78], ["W", 5.0, -18.58, 1.41], ["W", 6.68, -18.95, -0.78], ["W", 7.33, -18.28, 3.02], ["W", 4.58, -17.91, 5.39], ["W", 6.44, -16.14, -2.36], ["W", -3.08, -9.7, -0.23], ["W", -2.74, -9.83, 2.71], ["W", 6.69, -16.64, 0.53], ["W", 4.74, -14.05, -5.77], ["W", -2.12, -13.52, 7.47], ["W", 6.87, -14.22, -4.29], ["W", 4.36, -14.21, -2.63], ["W", -4.76, -14.16, 1.46], ["W", -2.63, -14.01, -0.53], ["W", -2.4, -13.72, 3.24], ["W", 7.07, -20.71, 1.33], ["W", -2.64, -11.6, -2.34], ["W", -0.2, -11.33, -4.18], ["W", -0.75, -11.86, -0.52], ["W", -2.88, -12.06, 1.21], ["W", -2.29, -15.81, 5.53], ["W", -0.22, -15.86, 3.53], ["W", 0.07, -16.04, 6.92], ["W", -4.68, -9.28, -2.31], ["W", -0.39, -13.97, 1.47], ["W", 1.78, -13.37, -0.06], ["W", 1.88, -13.88, 2.99], ["W", -0.05, -13.83, 5.14], ["W", 1.56, -11.45, -1.92], ["W", 3.78, -11.72, -3.72], ["W", 4.07, -11.38, -0.93], ["W", 2.85, -11.34, 1.67], ["W", 2.39, -15.95, 5.15], ["W", 5.3, -16.43, 3.26], ["W", 4.39, -15.79, 7.3], ["W", -0.4, -9.4, -2.42], ["W", 4.75, -13.57, 2.68], ["W", 7.55, -14.29, -0.59], ["W", 7.11, -14.69, 2.13], ["W", 4.26, -13.96, 5.2], ["W", 6.49, -12.05, -2.42], ["W", 9.11, -12.47, -3.93], ["W", 8.77, -12.19, -1.25], ["W", 6.28, -12.27, 0.56], ["W", 6.7, -15.94, 5.72], ["W", 9.28, -15.9, 3.82], ["W", 9.56, -15.8, 6.46], ["W", 4.92, -9.59, -2.83], ["W", 9.52, -13.41, 3.05], ["W", 0.97, -6.8, 3.71], ["W", 0.32, -7.58, 6.78], ["W", 10.46, -13.69, 5.31], ["W", -2.34, -11.6, 5.08], ["W", 0.14, -11.75, 3.66], ["W", 0.12, -11.49, 6.94], ["W", 9.66, -18.57, 5.11], ["W", 0.78, -9.0, 2.12], ["W", 2.55, -9.15, 0.02], ["W", 3.13, -8.65, 3.18], ["W", 0.94, -9.36, 4.96], ["W", -2.46, -7.32, -2.02], ["W", 2.05, -13.9, 7.26], ["W", 0.13, -7.09, -0.28], ["W", -2.13, -7.59, 1.31], ["W", 2.3, -11.79, 5.55], ["W", 4.31, -11.04, 4.01], ["W", 4.4, -11.8, 7.16], ["W", 2.29, -11.82, 8.9], ["W", 5.01, -9.79, 1.38], ["W", 6.73, -9.86, -0.7], ["W", 6.25, -8.72, 3.54], ["W", 4.47, -8.35, 5.64], ["W", 1.94, -7.41, -2.16], ["W", 7.04, -13.58, 7.6], ["W", 4.4, -7.39, -1.11], ["W", 2.57, -6.72, 0.94], ["W", 7.41, -11.02, 6.83], ["W", 9.67, -10.89, 5.19], ["W", 9.59, -12.08, 7.5], ["W", 8.17, -9.87, 8.93], ["W", 9.05, -8.85, 3.42], ["W", 11.95, -9.7, -0.37], ["W", 4.78, -21.03, -0.28], ["W", 1.31, -20.46, 1.45], ["W", 7.14, -7.82, -2.39], ["W", 9.49, -7.92, -4.1], ["W", 9.3, -8.45, -0.57], ["W", 7.35, -8.13, 1.23], ["W", 4.71, -22.6, 2.07], ["W", -4.42, -15.79, 3.39], ["W", 7.11, -22.41, 3.7], ["W", 2.26, -15.87, -6.15], ["W", 0.22, -5.1, 1.66], ["W", 2.64, -4.14, 0.38], ["W", 2.51, -4.54, 2.98], ["W", 0.7, -4.91, 5.28], ["W", 0.37, -9.46, 9.14], ["W", 2.6, -9.52, 7.2], ["W", -0.03, -3.03, -0.35], ["W", 8.98, -9.92, -2.77], ["W", 2.69, -6.49, 6.17], ["W", 4.67, -6.12, 3.88], ["W", -2.57, -18.09, 3.35], ["W", 2.08, -7.55, 8.82], ["W", -2.17, -15.74, -2.69], ["W", 0.04, -15.83, -4.03], ["W", -0.5, -15.81, -0.77], ["W", -2.53, -16.16, 1.24], ["W", 4.48, -8.08, 10.01], ["W", 6.23, -8.51, 7.91], ["W", -2.51, -13.7, -4.81], ["W", -4.51, -13.85, -2.8], ["W", -0.37, -18.14, 1.79], ["W", 2.61, -18.41, 0.16], ["W", 2.81, -17.97, 2.74], ["W", -0.63, -18.07, 5.06], ["W", 11.51, -8.22, -2.36], ["W", -5.01, -11.32, -3.92], ["W", -4.93, -12.0, -0.88], ["W", 4.21, -19.7, -2.57]]}, "notes_on_the_results": {"doubts": ["In our other runs this crystal has imaginary harmonic phonons in PBEsol, though those hadn't converged with their meshes, and the perfect supercell's atoms moved little here. ", "In the relaxation up to 60% of a cell's atoms on sites moved by over 0.6 Å, so the lattice has partly rebuilt itself, and the name says only how it began.", "A cell changed its shape by 12%, which a film's surroundings might not allow.", "A relaxation stopped early, with forces of up to 0.42 eV/Å and pressures of up to 0.0 GPa."]}, "run_times": ["relaxations with the learned potential PET-MAD, and not DFT, 4 runs (192 atoms): 22 to 235 s each on 4 vCPUs (Intel Xeon).", "PBEsol relaxation, in VASP, 12 runs (192 atoms): 1,969 to 8,786 s each on 32 vCPUs (AMD EPYC, Intel Xeon).", "r²SCAN single point with optical matrix elements, in VASP, 6 runs (192 atoms): 1,267 to 4,463 s each on 32 vCPUs (AMD EPYC, Intel Xeon).", "PBEsol single point with optical matrix elements, in VASP, 6 runs (192 atoms): 1,005 to 3,064 s each on 32 vCPUs (AMD EPYC, Intel Xeon).", "LDA single point with optical matrix elements, in VASP, 6 runs (192 atoms): 734 to 2,756 s each on 32 vCPUs (AMD EPYC, Intel Xeon)."]}